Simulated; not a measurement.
{"formula": "Fe4RuRh15", "space_group": "P4/mmm", "property": "electric field gradients and quadrupole couplings", "method": {"name": "r²SCAN", "program": "dft", "known_error": "In our tests on 74 crystals, none a known magnet or with a U, 83 quadrupole couplings lay typically 10% from the measured ones, but small ones can be far off, and in four salts with nearly degenerate d orbitals Fe's Mössbauer splittings were mostly 1.6 to 3 times too large."}, "notes": ["The gradients are those of the magnetic state, whose order, uneven filling of the orbitals or slight distortion can give a site a gradient or an asymmetry that the structure's symmetry forbids.", "The remaining notes are on the crystal's structure and ground state.", "r²SCAN puts the magnetic metals Cr, Fe and Co too low in energy beside many of their compounds, so one that has been made can seem unstable, most of all where that element is among its competing phases.", "r²SCAN can give a metal moments that are too large, or that the real one lacks, and can choose the wrong order."], "caution": "Some of these results are doubtful; see the notes after them.", "values": {"sites": null}, "structure": {"cell": {"a": 3.782, "c": 18.892}, "sites": [["Fe", "2g", 0, 0, 0.2029], ["Fe", "2g", 0, 0, 0.4002], ["Ru", "1a", 0, 0, 0], ["Rh", "1c", 0.5, 0.5, 0], ["Rh", "2e", 0, 0.5, 0.5], ["Rh", "2h", 0.5, 0.5, 0.2003], ["Rh", "2h", 0.5, 0.5, 0.4], ["Rh", "4i", 0, 0.5, 0.0998], ["Rh", "4i", 0, 0.5, 0.3003]], "relaxed_in": "r²SCAN", "starting_structure": "a calculated one from the Alexandria database"}, "ground_state": {"method": "r²SCAN", "program": "dft", "energy_above_hull_meV_per_atom": 19, "magnetic_order": "antiferromagnetic"}, "notes_on_the_results": {"notes": ["The gradients are for atoms at rest. Vzz is the tensor's principal value of largest size, in 10²¹ V/m², and η its asymmetry. C_Q is the size of eQVzz/h, for ¹⁰¹Ru, which has spin 5/2 and Q = +460 mb (Stone, IAEA, INDC(NDS)-0833, 2021). A site's number counts its element's sites in the structure's order. None is given as a value, since a gradient at Ru didn't settle.", "The gradient at Ru didn't settle, since its Vzz of about −0.54 changes by 0.31 on a coarser mesh of k-points.", "Vzz at other sites: Fe1 +0.06, Fe2 −0.12, Rh1 −1.26, Rh2 −0.50, Rh3 −0.62, Rh4 −0.35, Rh5 −0.73, Rh6 +1.02.", "At another element's site that isn't called unsure, a coarser mesh of k-points may change the gradient by up to a quarter, or by 0.04 × 10²¹ V/m² where it is small."]}, "run_times": {"this_property": ["r²SCAN single point with electric field gradients, 2 runs (40 atoms, spin-polarised): 2.2 min (128 k-points) and 3.5 min (196 k-points) on 16 vCPUs (Intel Xeon)."]}}